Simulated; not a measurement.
{"formula": "Ba6Ti5OS15", "space_group": "C222_1", "property": "orbital make-up of the electronic states", "method": {"name": "r²SCAN, with Löwdin's projections of the states", "program": "our DFT code", "known_error": "In our tests on 61 crystals, our DFT code and VASP agreed within 0.05 eV on a centre and 1 point on a share nine times in ten, but another choice of orbitals often changes a share by 10 to 60% of itself, and typically moves a centre by 0.1 eV, or by 0.3 for an early metal's d and 0.7 for a metal's p."}, "notes": ["Our DFT code projects the states on free atoms' orbitals, made orthogonal by Löwdin's method, and our own script averages over energy, so counts and shares are approximate.", "A shell's centre is the mean energy of the middle 80% of its filled states, over all its element's atoms, and its marks are the means around their 10% and 90% points. Its count includes its share of the bonds, so a formally empty shell has one too.", "What a shell has below the lowest energy that is counted, as in the 2s bands of N, O and F, is left out, so its count can be short.", "Energies are from the valence-band top, and states are counted down to −12 eV, or −17 for Ba 5p. A shell may have gaps between its marks, so its centre is a mean and needn't be a level. Weight in a distant band can pull a mark far out, and the centre too.", "The shares of the highest filled and the lowest empty state are means over any states that are degenerate with them. Those within 0.3 eV can differ, since a flatter band nearby can outweigh that state.", "The rest of the states lies in shells that aren't named, such as most elements' outer s, or in no orbital, as between the atoms. Most metals' empty p shells aren't projected on, so their neighbours' counts and shares take in part of that weight.", "The empty d shell of Ba is projected on for the shares, and not for the counts.", "The d shell of Ba is wide enough to take in part of the neighbours' states, so its weight in the filled states can be too high.", "These states are calculated without spin–orbit coupling, which would split Ba 5p."], "structure": {"cell": {"a": 6.742, "b": 15.74, "c": 23.926}, "sites": [["Ba", "8c", 0.1954, 0.1444, 0.0172], ["Ba", "8c", 0.2042, 0.3914, 0.836], ["Ba", "8c", 0.2179, 0.0986, 0.8223], ["Ti", "4a", 0.6715, 0, 0], ["Ti", "8c", 0.1915, 0.2431, 0.1955], ["Ti", "8c", 0.2346, 0.3713, 0.0948], ["O", "4b", 0, 0.2562, 0.25], ["S", "4b", 0, 0.7561, 0.25], ["S", "8c", 0.0253, 0.2615, 0.3837], ["S", "8c", 0.0469, 0.2365, 0.6096], ["S", "8c", 0.0509, 0.0139, 0.5726], ["S", "8c", 0.0497, 0.4832, 0.4264], ["S", "8c", 0.1986, 0.347, 0.994], ["S", "8c", 0.2082, 0.0993, 0.1966], ["S", "8c", 0.2125, 0.4118, 0.1911]], "relaxed_in": "r²SCAN", "starting_structure": "a calculated one from the Materials Project"}, "values": {"filled_shells": {"Ba 5p": {"electrons_per_atom": 6.0, "centre_eV": -12.24, "lower_mark_eV": -13.0, "upper_mark_eV": -11.2}, "Ti 3d": {"electrons_per_atom": 2.5, "centre_eV": -2.74, "lower_mark_eV": -6.5, "upper_mark_eV": -1.0}, "O 2p": {"electrons_per_atom": 4.8, "centre_eV": -4.24, "lower_mark_eV": -5.1, "upper_mark_eV": -2.0}, "S 3p": {"electrons_per_atom": 4.9, "centre_eV": -2.04, "lower_mark_eV": -3.6, "upper_mark_eV": -0.5}}, "shares_within_0.3_eV_of_the_valence_band_top_percent": {"S 3p": 89, "Ti 3d": 5, "Ba 5d": 4, "O 2p": 1, "the rest": 2}, "shares_within_0.3_eV_of_the_conduction_band_bottom_percent": {"Ti 3d": 71, "S 3p": 21, "Ba 5d": 4, "the rest": 4}, "shares_of_the_highest_filled_state_percent": {"S 3p": 92, "Ti 3d": 3, "Ba 5d": 3, "the rest": 2}, "shares_of_the_lowest_empty_state_percent": {"Ti 3d": 74, "S 3p": 17, "Ba 5d": 5, "the rest": 4}}, "ground_state": {"method": "r²SCAN", "program": "our DFT code", "energy_above_hull_meV_per_atom": 0, "magnetic_order": "none"}, "notes_on_the_results": {"notes": ["The highest energy at which Ba 5p holds most of the states is −11.96 eV, with no empty range between that and the next filled states.", "The remaining notes are on the crystal's structure and ground state.", "At its size, the gap in r²SCAN is typically 20 to 40% too narrow, by our tests, and can be under half the real one."]}, "run_times": {"this_property": ["Our DFT code, r²SCAN single point with density of states, 2 runs (54 atoms, 75 k-points, 243-point k-mesh for the density of states): 11 to 12 min each on 16 vCPUs (AMD EPYC).", "Of these, the runs added for the analysis of the shells (methods run: r²SCAN) used 3.2 vCPU-hours.", "Of these, the runs added for the analysis of the band edges (methods run: r²SCAN) used 2.9 vCPU-hours.", "A calculation may also rest on runs that weren't added for it."]}}